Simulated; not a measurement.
{"formula": "C18H28CuN6O10", "space_group": "P-1", "property": "relaxed structure and formation energy", "method": {"name": "r²SCAN+rVV10", "program": "dft", "known_error": "On molecular and organic crystals with hydrogen in our tests, none with a Hubbard U, it put 14 formation energies 0.1 eV per atom below their measured enthalpies, and made volumes 5% too small, on average. Its competing phases and elements may have used any of our builds. Put on one zero, their energies agreed within 0.13 meV per atom in nine of ten, but about one magnetic run in fifty ended in another state."}, "notes": ["The hull is built from a list of measured and predicted phases of these elements, in the same method. Most of those were relaxed by a learned potential and then loosely by DFT, which in a few left the potential's cell as it was.", "In our tests the cohesive energies of 22 transition metals missed by 0.4 eV per atom on average, and a compound carries its elements' errors in proportion.", "The formation energy leaves out zero-point energy, which matters with so much hydrogen, and in our tests those of compounds rich in N–H bonds lay 0.06 to 0.19 eV per atom below their measured enthalpies.", "The cohesive energy is relative to free atoms, and not to free molecules.", "An organic compound can lie far above the hull and still keep, since its bonds change only over high barriers.", "The groups are judged by their atoms' distances, and leave out bonds to metals.", "A label such as N1 counts that element's sites, in the structure's order.", "The formation energy is relative to N₂ molecules, H₂ molecules, fcc Cu, graphite and O₂ molecules.", "Our list of phases has no other structure of this formula, so none was compared.", "Without a U, the gap in r²SCAN+rVV10 of a compound with moments on an open d shell can be several times too narrow.", "r²SCAN+rVV10 can choose the wrong magnetic order, or give one to a crystal that really has none."], "caution": "Some of these results are doubtful; see the notes after them.", "structure": {"cell": {"a": 6.043, "b": 6.921, "c": 15.521, "alpha": 99.83, "beta": 97.65, "gamma": 116.42}, "sites": [["N", "2i", 0.014, 0.2243, 0.4335], ["N", "2i", 0.2292, 0.2212, 0.1172], ["N", "2i", 0.2427, 0.1408, 0.9252], ["H", "2i", 0.2022, 0.7002, 0.0702], ["H", "2i", 0.2047, 1.0084, 0.2004], ["H", "2i", 0.2067, 0.2543, 0.2554], ["H", "2i", 0.1951, 0.657, 0.9661], ["H", "2i", 0.2194, 0.8669, 0.8359], ["H", "2i", 0.2327, 0.0785, 0.7845], ["H", "2i", 0.2199, 0.3667, 0.1218], ["H", "2i", 0.252, 0.2896, 0.9205], ["H", "2i", 0.3923, 0.747, 0.3376], ["H", "2i", 0.3848, 0.8145, 0.5017], ["H", "2i", 0.407, 0.3805, 0.5721], ["H", "2i", 0.4171, 0.2659, 0.1237], ["H", "2i", 0.4004, 0.457, 0.7351], ["H", "2i", 0.4219, 0.1696, 0.9526], ["Cu", "1a", 0, 0, 0], ["C", "2i", 0.0103, 0.2747, 0.5286], ["C", "2i", 0.004, 0.3632, 0.7077], ["C", "2i", -0.0006, 0.4162, 0.8056], ["C", "2i", 0.1354, 0.1268, 0.1916], ["C", "2i", 0.1529, -0.0103, 0.8339], ["C", "2i", 0.2186, 0.7167, 0.3586], ["C", "2i", 0.2167, 0.7581, 0.4489], ["C", "2i", 0.234, 0.352, 0.593], ["C", "2i", 0.2296, 0.3969, 0.683], ["O", "2i", 0.179, 0.8285, 0.6229], ["O", "2i", 0.213, 0.6349, 0.176], ["O", "2i", 0.2108, 0.2362, 0.4152], ["O", "2i", 0.2096, 0.5095, 0.8631], ["O", "2i", 0.2259, 0.7715, 0.0201]], "relaxed_in": "r²SCAN+rVV10", "before_relaxation": {"source": "a measured one from the Crystallography Open Database", "space_group": "P-1", "cell": {"a": 6.002, "b": 7.123, "c": 15.37, "alpha": 95.48, "beta": 98.43, "gamma": 114.26}, "sites": [["N", "2i", 0.0058, 0.2145, 0.4404], ["N", "2i", 0.223, 0.1905, 0.1149], ["N", "2i", 0.2353, 0.1428, 0.9211], ["H", "2i", 0.1952, 0.6896, 0.0589], ["H", "2i", 0.196, 0.978, 0.1983], ["H", "2i", 0.1998, 0.1899, 0.2465], ["H", "2i", 0.2064, 0.6756, 0.971], ["H", "2i", 0.2078, 0.9022, 0.829], ["H", "2i", 0.2128, 0.1, 0.7857], ["H", "2i", 0.2145, 0.317, 0.1191], ["H", "2i", 0.2401, 0.2726, 0.9174], ["H", "2i", 0.362, 0.7341, 0.3313], ["H", "2i", 0.3666, 0.827, 0.4818], ["H", "2i", 0.3848, 0.4109, 0.5738], ["H", "2i", 0.3861, 0.2141, 0.116], ["H", "2i", 0.388, 0.5078, 0.7241], ["H", "2i", 0.3939, 0.1604, 0.9449], ["Cu", "1a", 0, 0, 0], ["C", "2i", 0.0084, 0.2817, 0.5346], ["C", "2i", 0.0133, 0.3963, 0.7109], ["C", "2i", 0.0127, 0.4546, 0.8084], ["C", "2i", 0.1352, 0.0864, 0.1905], ["C", "2i", 0.1473, 0.0123, 0.8306], ["C", "2i", 0.2093, 0.7037, 0.3504], ["C", "2i", 0.2131, 0.7603, 0.4395], ["C", "2i", 0.2328, 0.3815, 0.5935], ["C", "2i", 0.2337, 0.4386, 0.6824], ["O", "2i", 0.1929, 0.875, 0.6112], ["O", "2i", 0.1956, 0.5885, 0.1709], ["O", "2i", 0.2037, 0.2514, 0.4185], ["O", "2i", 0.2205, 0.54, 0.8624], ["O", "2i", 0.2238, 0.7674, 0.0184]]}}, "values": {"formation_energy_eV_per_atom": -0.347, "energy_above_hull_meV_per_atom": 254, "cohesive_energy_eV_per_atom": 4.56, "band_gap_eV": 0.65, "gap_is_direct": false, "least_direct_gap_eV": 0.67, "density_g_per_cm3": 1.65, "volume_Å3_per_atom": 8.83, "magnetic_order": "ferromagnetic", "kind_of_order_is_decided_in_this_method": false, "net_moment_μB_per_formula_unit": 1.0, "covalent_groups_of_non_metals_per_formula_unit": {"C7H4NO4": 2, "C2H8N2": 2, "H2O": 2}, "dimensions_of_bonding": 0, "is_polar": false, "nearest_neighbours_Å": {"H–O": 0.98, "N–H": 1.02, "H–C": 1.08, "N–O": 1.23, "C–O": 1.26, "C–C": 1.38, "N–Cu": 2.0}, "neighbours": {"N1": "2 O at 1.23 Å (124° apart) and 1 C at 1.46 Å", "N2 and N3": "2 H at 1.02 Å (105 to 108° apart), 1 C at 1.48 Å and 1 Cu at 2.00 to 2.02 Å (C–N–Cu 108 to 109°)", "H1 and H4": "1 O at 0.98 Å, facing 1 O at 1.78 Å (O–H···O 165 to 167°)", "H2, H3, H5, H6, H9, H10, H11 and H13": "1 C at 1.08 to 1.09 Å", "H7, H8 and H14": "1 N at 1.02 Å, facing 1 O at 1.92 to 1.98 Å (N–H···O 158 to 168°)", "H12": "1 N at 1.02 Å, facing 1 O at 2.05 Å (N–H···O 153°)", "Cu": "4 N (2 at 2.00 and 2 at 2.02 Å) and 2 O at 2.54 Å", "C1": "2 C at 1.39 Å and 1 N at 1.46 Å", "C2": "3 C (2 at 1.40 and 1 at 1.51 Å)", "C3": "2 O at 1.26 Å (125° apart) and 1 C at 1.51 Å", "C4 and C5": "2 H at 1.09 Å (107 to 108° apart), 1 N at 1.48 Å and 1 C at 1.52 Å (N–C–C 108 to 109°)", "C6, C7, C8 and C9": "1 H at 1.08 Å and 2 C at 1.38 to 1.40 Å (C–C–C 118 to 121°)", "O1 and O3": "1 N at 1.23 Å", "O2 and O4": "1 C at 1.26 Å", "O5": "2 H at 0.98 Å (107° apart) and 1 Cu at 2.54 Å"}, "lowest_mixture_of_other_formulas": [{"formula": "(NH4)2CO3·H2O", "space_group": "Pnma", "share_of_atoms": 0.54, "formation_energy_eV_per_atom": -0.855, "structure_is_from": "OQMD"}, {"formula": "C", "share_of_atoms": 0.246}, {"formula": "NH3·H2O", "space_group": "Pbca", "share_of_atoms": 0.111, "formation_energy_eV_per_atom": -0.675}, {"formula": "NH4CH2O2N", "space_group": "Ibam", "share_of_atoms": 0.087, "formation_energy_eV_per_atom": -0.731, "structure_is_from": "the Materials Project"}, {"formula": "Cu", "share_of_atoms": 0.016}], "energy_above_that_mixture_meV_per_atom": 254}, "measured": ["Measured at 93 K: a = 6.002 Å, b = 7.123 Å, c = 15.370 Å, α = 95.48°, β = 98.43° and γ = 114.26° (Harrison et al., Acta Crystallographica E, 2007; COD 2211753). The relaxed volume is 4.7% smaller. In the measured cell, the relaxed fractional coordinates put the farthest atom 0.45 Å from its measured place."], "notes_on_the_results": {"notes": ["DFT reaches this structure both by itself and after a learned potential has taken the relaxation's first steps. No distortion of lower symmetry was looked for, except any that an order of spins or orbitals brings, so the crystal may be unstable against one.", "The lowest orders that were compared lie within 1 meV per magnetic atom of each other, so in this method the crystal would order only below about 10 K, if at all, unless other pairs of spins couple more strongly.", "The strongest bonds, judged by their lengths, form separate CuC₄N₄H₁₆, C₇H₄O₄N and H₂O groups, and the shortest contact between those is H–O at 1.78 Å. Between atoms other than H it is Cu–O at 2.54 Å.", "The magnetic order is undecided, since the lowest states are too close to rank with confidence.", "The band gap is indirect, from the zone-boundary point k = (−0.5, 0.5, 0.5) to the zone-boundary point k = (0, 0, 0.5). Both edges of the gap belong to the majority spin. The least direct gap within one spin lies at a point near k = (−0.18, 0.31, 0.41). Here k is in the reciprocal axes of the conventional cell."]}, "run_times": {"relaxation_and_ground_state": ["The learned potential PET-MAD, first guess at the structure, which DFT may not use (63 atoms): 34 s on 4 vCPUs (AMD EPYC).", "r²SCAN+rVV10 single point, 24 runs: from 10 s (63 atoms, 24 k-points, light settings) to 72 s (63 atoms, 96 k-points, spin-polarised) on 16 vCPUs, summing to 9.3 min.", "r²SCAN+rVV10 relaxation, 9 runs (spin-polarised): from 19 s (63 atoms, 24 k-points, 2 steps) to 2.4 min (63 atoms, 32 k-points, 14 steps) on 16 vCPUs, summing to 9.1 min.", "r²SCAN+rVV10 single point with band energies, 2 runs (63 atoms, 96 k-points, spin-polarised): 76 s (bands at 77 k-points) and 84 s (bands at 159 k-points) on 16 vCPUs (AMD EPYC).", "Together these used 5.7 vCPU-hours."]}}